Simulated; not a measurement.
{"material": "amorphous MgAl₂O₄", "defect": "interstitial N", "method": "These results are calculated by density functional theory, in the hybrid HSE06 unless a key names another functional. The film is modelled by 6 periodic cells, with no surface, which were chosen from 8 for a low energy and a wide gap. First the learned potential PET-MAD-S 1.6 quenched them from the melt at about 60 K/ps, with springs to keep hot anions from pairing. r²SCAN then aged each by keeping whichever of over 100 local disturbances lowered it, and r²SCAN+rVV10 relaxed it to zero stress. Plain r²SCAN then relaxed its atoms once more. Each site is a random hollow of a cell. The film only relaxes about the defect, and isn't melted or annealed with it, so an impurity that was there during growth may be bonded otherwise. The search can move the defect by a bond or more, and to another place at each charge. Our plane-wave PAW DFT code relaxed each charge at fixed volume and spin, first in r²SCAN (500 eV) from distorted starts and from the neighbouring charges' structures, and then in HSE06 (450 eV) from the best of those, at the k-point (¼, ¼, ¼), with Γ too for the band edges. Spin–orbit coupling and zero-point motion are left out. Charged cells have Kumagai and Oba's correction, and vertical levels that of Gake et al., both in our own code, with the film's dielectric constants from perturbation theory in r²SCAN, at Γ in one to three of its cells.", "known_error": "In our tests, mostly on vacancies, H and main-group guests in oxides and nitrides, a site's thermodynamic level in HSE06 moved by 0.05 eV in VASP at the same structures (root mean square), by 0.2 in a cell four times as large, and by 0.2 with 60% more starts, which moved a mean of six sites by 0.1. Most hardly moved, and a few by 1 eV or more. Those starts moved HSE06's vertical levels by 0.4 eV, and formation energies in both HSE06 and r²SCAN by 0.2, apart from two sites in Si₃N₄. Where we compared them, HSE06's gaps of such cells lay from about 1.5 eV under measured ones (SiO₂ and AlN) to about 1 over (Nb₂O₅), so whether a level near an edge is in a real film's gap isn't settled.", "check_against_measurements": "In HSE06, eleven vertical levels in amorphous oxides were 0.9 eV from measured absorption, photoemission and detrapping energies (root mean square), which misses our bar of 0.6, though an absorption also has the attraction that these leave out. The error in a change was 1.2 eV, against 2.1 for predicting none. HSE06's thermodynamic levels in two silicate glasses failed against redox potentials in melts: under 80% of pairs were in order, and changes were worse than predicting none. A melt compensates each charge and these cells don't, and the errors follow the defect's charge, by about 1 eV for each unit.", "definitions": "A level is the Fermi level at which two relaxed charges are equal in energy, whatever barrier lies between them. A vertical level keeps the atoms of its first charge, and has no attraction between electron and hole. Each method's edges are its own highest filled and lowest empty levels of the same cell with nothing added. They can be tail states, and they and the film's own traps can lie on the miscoordinated atoms that a fast quench leaves. U is the level at which a charge gains an electron less that at which it loses one. It is given only at sites where every carrier is on or beside the defect, so its mean needn't be the difference of the mean levels. A carrier counts as spread if under about half of it lies in a sphere of 15 atoms' volume. So small a cell can't hold a shallow, hydrogen-like state. A state with no unpaired electron is spin-restricted. Each method has its own state of each charge, which is the lowest that it found, except that one with a spread carrier has to be 0.7 eV lower to count, and one with a carrier trapped elsewhere 0.5 eV. Charges that weren't tried can be lower, as the film itself can trap further carriers. A bond is any contact within 0.45 Å of the covalent radii's sum that no third atom bridges at over 80°. Formation energies have the Fermi level at the method's own valence edge, and exchange atoms with N₂ molecules. They leave out what the glass itself gained, where undoing the defect shows a gain.", "charges_tried": ["+1", "0", "−1", "−2", "−3"], "sites": 6, "levels": [{"charges": "+1/0", "above_valence_edge_in_hse06_ev": {"mean": 2.23, "standard_deviation": 0.42, "sites": 6}, "below_conduction_edge_in_hse06_ev": {"mean": 2.95, "standard_deviation": 0.41, "sites": 6}, "above_valence_edge_by_site_in_hse06_ev": [2.13, 2.42, 2.55, 1.45, 2.59, 2.22], "above_valence_edge_in_r2scan_ev": {"mean": 1.36, "standard_deviation": 0.49, "sites": 6}}, {"charges": "0/−1", "above_valence_edge_in_hse06_ev": {"mean": 2.48, "standard_deviation": 0.4, "sites": 6}, "below_conduction_edge_in_hse06_ev": {"mean": 2.69, "standard_deviation": 0.44, "sites": 6}, "above_valence_edge_by_site_in_hse06_ev": [2.14, 2.83, 2.68, 2.77, 1.85, 2.63], "above_valence_edge_in_r2scan_ev": {"mean": 1.59, "standard_deviation": 0.4, "sites": 6}}, {"charges": "−1/−2", "above_valence_edge_in_hse06_ev": {"mean": 3.39, "standard_deviation": 0.66, "sites": 6}, "below_conduction_edge_in_hse06_ev": {"mean": 1.79, "standard_deviation": 0.58, "sites": 6}, "above_valence_edge_by_site_in_hse06_ev": [3.8, 3.65, 3.33, 2.86, 4.25, 2.43], "above_valence_edge_in_r2scan_ev": {"mean": 2.34, "standard_deviation": 0.62, "sites": 6}, "notes_on_hse06": ["At 1 of the 6 sites neither charge is the lowest anywhere in the gap."]}, {"charges": "−2/−3", "above_valence_edge_in_hse06_ev": {"mean": 3.12, "standard_deviation": 0.56, "sites": 6}, "below_conduction_edge_in_hse06_ev": {"mean": 2.06, "standard_deviation": 0.56, "sites": 6}, "above_valence_edge_by_site_in_hse06_ev": [3.58, 3.09, 3.03, 2.17, 3.03, 3.8], "above_valence_edge_in_r2scan_ev": {"mean": 2.35, "standard_deviation": 0.55, "sites": 6}}, {"charges": "+1/−1", "above_valence_edge_in_hse06_ev": {"mean": 2.35, "standard_deviation": 0.23, "sites": 6}, "below_conduction_edge_in_hse06_ev": {"mean": 2.82, "standard_deviation": 0.26, "sites": 6}, "above_valence_edge_by_site_in_hse06_ev": [2.14, 2.62, 2.62, 2.11, 2.22, 2.42], "above_valence_edge_in_r2scan_ev": {"mean": 1.48, "standard_deviation": 0.27, "sites": 6}}, {"charges": "0/−2", "above_valence_edge_in_hse06_ev": {"mean": 2.93, "standard_deviation": 0.24, "sites": 6}, "below_conduction_edge_in_hse06_ev": {"mean": 2.24, "standard_deviation": 0.16, "sites": 6}, "above_valence_edge_by_site_in_hse06_ev": [2.97, 3.24, 3.01, 2.81, 3.05, 2.53], "above_valence_edge_in_r2scan_ev": {"mean": 1.97, "standard_deviation": 0.24, "sites": 6}, "notes_on_hse06": ["At 1 of the 6 sites neither charge is the lowest anywhere in the gap."]}, {"charges": "−1/−3", "above_valence_edge_in_hse06_ev": {"mean": 3.25, "standard_deviation": 0.43, "sites": 6}, "below_conduction_edge_in_hse06_ev": {"mean": 1.92, "standard_deviation": 0.36, "sites": 6}, "above_valence_edge_by_site_in_hse06_ev": [3.69, 3.37, 3.18, 2.52, 3.64, 3.11], "above_valence_edge_in_r2scan_ev": {"mean": 2.35, "standard_deviation": 0.43, "sites": 6}}, {"charges": "0/−3", "above_valence_edge_in_hse06_ev": {"mean": 2.99, "standard_deviation": 0.21, "sites": 6}, "below_conduction_edge_in_hse06_ev": {"mean": 2.18, "standard_deviation": 0.15, "sites": 6}, "above_valence_edge_by_site_in_hse06_ev": [3.17, 3.19, 3.01, 2.6, 3.04, 2.95], "above_valence_edge_in_r2scan_ev": {"mean": 2.1, "standard_deviation": 0.22, "sites": 6}}], "vertical_levels": [{"from_charge": "+1", "to_charge": "0", "above_valence_edge_in_hse06_ev": {"mean": 4.5, "standard_deviation": 0.77, "sites": 5}, "below_conduction_edge_in_hse06_ev": {"mean": 0.64, "standard_deviation": 0.73, "sites": 5}, "above_valence_edge_by_site_in_hse06_ev": [null, 4.65, 5.05, 3.34, 5.29, 4.17], "notes_on_hse06": ["At 1 of the 6 sites there is no value, as a carrier lay away from the defect, the orbital nearest the gap wasn't the defect's, the changed state wasn't found on it, or a calculation failed. The mean leaves such sites out.", "At 1 of the 6 sites it lies within the conduction band."]}, {"from_charge": "0", "to_charge": "+1", "above_valence_edge_in_hse06_ev": {"mean": 0.01, "standard_deviation": 0.24, "sites": 5}, "below_conduction_edge_in_hse06_ev": {"mean": 5.14, "standard_deviation": 0.29, "sites": 5}, "above_valence_edge_by_site_in_hse06_ev": [null, -0.09, 0.2, -0.38, 0.12, 0.18], "notes_on_hse06": ["At 1 of the 6 sites there is no value, as a carrier lay away from the defect, the orbital nearest the gap wasn't the defect's, the changed state wasn't found on it, or a calculation failed. The mean leaves such sites out.", "At 2 of the 6 sites it lies within the valence band."]}, {"from_charge": "0", "to_charge": "−1", "above_valence_edge_in_hse06_ev": {"mean": 5.13, "standard_deviation": 0.5, "sites": 6}, "below_conduction_edge_in_hse06_ev": {"mean": 0.04, "standard_deviation": 0.6, "sites": 6}, "above_valence_edge_by_site_in_hse06_ev": [4.11, 5.25, 5.37, 5.25, 5.44, 5.37], "notes_on_hse06": ["At 4 of the 6 sites it lies within the conduction band."]}, {"from_charge": "−1", "to_charge": "0", "above_valence_edge_in_hse06_ev": {"mean": 0.39, "standard_deviation": 0.44, "sites": 5}, "below_conduction_edge_in_hse06_ev": {"mean": 4.82, "standard_deviation": 0.38, "sites": 5}, "above_valence_edge_by_site_in_hse06_ev": [0.45, 0.88, 0.71, 0.06, -0.17, null], "notes_on_hse06": ["At 1 of the 6 sites it lies within the valence band.", "At 1 of the 6 sites there is no value, as a carrier lay away from the defect, the orbital nearest the gap wasn't the defect's, the changed state wasn't found on it, or a calculation failed. The mean leaves such sites out."]}, {"from_charge": "−1", "to_charge": "−2", "above_valence_edge_in_hse06_ev": {"mean": 4.81, "sites": 1}, "below_conduction_edge_in_hse06_ev": {"mean": 0.19, "sites": 1}, "above_valence_edge_by_site_in_hse06_ev": [null, null, null, null, null, 4.81], "notes_on_hse06": ["At 5 of the 6 sites there is no value, as a carrier lay away from the defect, the orbital nearest the gap wasn't the defect's, the changed state wasn't found on it, or a calculation failed. The mean leaves such sites out."]}, {"from_charge": "−2", "to_charge": "−1", "above_valence_edge_in_hse06_ev": {"mean": 0.63, "standard_deviation": 0.29, "sites": 4}, "below_conduction_edge_in_hse06_ev": {"mean": 4.6, "standard_deviation": 0.35, "sites": 4}, "above_valence_edge_by_site_in_hse06_ev": [0.84, 0.27, null, 0.51, 0.89, null], "notes_on_hse06": ["At 2 of the 6 sites there is no value, as a carrier lay away from the defect, the orbital nearest the gap wasn't the defect's, the changed state wasn't found on it, or a calculation failed. The mean leaves such sites out."]}, {"from_charge": "−2", "to_charge": "−3", "above_valence_edge_in_hse06_ev": {"mean": 5.43, "standard_deviation": 0.34, "sites": 6}, "below_conduction_edge_in_hse06_ev": {"mean": -0.25, "standard_deviation": 0.4, "sites": 6}, "above_valence_edge_by_site_in_hse06_ev": [5.36, 5.13, 5.14, 5.61, 6.03, 5.27], "notes_on_hse06": ["At 5 of the 6 sites it lies within the conduction band."]}, {"from_charge": "−3", "to_charge": "−2", "above_valence_edge_in_hse06_ev": {"mean": 1.5, "standard_deviation": 0.43, "sites": 6}, "below_conduction_edge_in_hse06_ev": {"mean": 3.67, "standard_deviation": 0.38, "sites": 6}, "above_valence_edge_by_site_in_hse06_ev": [2.1, 1.53, 1.44, 0.76, 1.5, 1.68]}], "u_by_charge_in_hse06_ev": {"0": {"mean": 0.25, "standard_deviation": 0.67, "sites": 6}, "−1": {"mean": 0.91, "standard_deviation": 0.98, "sites": 6}, "−2": {"mean": -0.27, "standard_deviation": 0.88, "sites": 6}}, "states_in_hse06": [{"charge": "+1", "sites_by_where_its_carriers_lie": {"on or beside the defect": 6}, "sites_where_it_is_the_lowest_of_the_charges_tried_somewhere_in_the_gap": 6, "sites_by_unpaired_electrons": {"2": 4, "0": 2}, "sites_by_element_with_most_spin": {"N": 4}, "sites_with_a_new_bond_between_anions": {"N–O": 6}, "spin_on_the_added_N_where_the_state_has_unpaired_electrons": {"mean": 1.16, "standard_deviation": 0.11, "sites": 4}, "bonds_of_the_added_N": {"O": {"mean_number": 1.2, "mean_length_angstrom": 1.3}, "Al": {"mean_number": 1.2, "mean_length_angstrom": 2.03}, "Mg": {"mean_number": 0.5, "mean_length_angstrom": 2.3}}, "formation_energy_in_hse06_ev": {"mean": 1.85, "standard_deviation": 0.5, "sites": 6}, "formation_energy_in_r2scan_ev": {"mean": 2.6, "standard_deviation": 0.56, "sites": 6}}, {"charge": "0", "sites_by_where_its_carriers_lie": {"on or beside the defect": 6}, "sites_where_it_is_the_lowest_of_the_charges_tried_somewhere_in_the_gap": 5, "sites_by_unpaired_electrons": {"1": 6}, "sites_by_element_with_most_spin": {"N": 6}, "sites_with_a_new_bond_between_anions": {"N–O": 6}, "spin_on_the_added_N_where_the_state_has_unpaired_electrons": {"mean": 0.68, "standard_deviation": 0.08, "sites": 6}, "bonds_of_the_added_N": {"Al": {"mean_number": 1.8, "mean_length_angstrom": 1.95}, "O": {"mean_number": 1.0, "mean_length_angstrom": 1.36}, "Mg": {"mean_number": 0.2, "mean_length_angstrom": 1.95}}, "formation_energy_in_hse06_ev": {"mean": 4.08, "standard_deviation": 0.39, "sites": 6}, "formation_energy_in_r2scan_ev": {"mean": 3.96, "standard_deviation": 0.41, "sites": 6}}, {"charge": "−1", "sites_by_where_its_carriers_lie": {"on or beside the defect": 6}, "sites_where_it_is_the_lowest_of_the_charges_tried_somewhere_in_the_gap": 4, "sites_by_unpaired_electrons": {"0": 5, "2": 1}, "sites_by_element_with_most_spin": {"N": 1}, "sites_with_a_new_bond_between_anions": {"N–O": 5}, "spin_on_the_added_N_where_the_state_has_unpaired_electrons": {"mean": 1.84, "sites": 1}, "bonds_of_the_added_N": {"Al": {"mean_number": 2.0, "mean_length_angstrom": 1.86}, "O": {"mean_number": 0.8, "mean_length_angstrom": 1.5}, "Mg": {"mean_number": 0.8, "mean_length_angstrom": 2.07}}, "formation_energy_in_hse06_ev": {"mean": 6.56, "standard_deviation": 0.35, "sites": 6}, "formation_energy_in_r2scan_ev": {"mean": 5.56, "standard_deviation": 0.4, "sites": 6}}, {"charge": "−2", "sites_by_where_its_carriers_lie": {"on or beside the defect": 6}, "sites_where_it_is_the_lowest_of_the_charges_tried_somewhere_in_the_gap": 1, "sites_by_unpaired_electrons": {"1": 6}, "sites_by_element_with_most_spin": {"N": 6}, "spin_on_the_added_N_where_the_state_has_unpaired_electrons": {"mean": 0.81, "standard_deviation": 0.07, "sites": 6}, "bonds_of_the_added_N": {"Al": {"mean_number": 2.3, "mean_length_angstrom": 1.9}, "Mg": {"mean_number": 1.0, "mean_length_angstrom": 2.11}}, "formation_energy_in_hse06_ev": {"mean": 9.94, "standard_deviation": 0.72, "sites": 6}, "formation_energy_in_r2scan_ev": {"mean": 7.9, "standard_deviation": 0.73, "sites": 6}}, {"charge": "−3", "sites_where_it_is_the_lowest_of_the_charges_tried_somewhere_in_the_gap": 6, "sites_by_unpaired_electrons": {"0": 6}, "bonds_of_the_added_N": {"Al": {"mean_number": 2.7, "mean_length_angstrom": 1.87}, "Mg": {"mean_number": 1.5, "mean_length_angstrom": 2.08}}, "formation_energy_in_hse06_ev": {"mean": 13.06, "standard_deviation": 0.89, "sites": 6}, "formation_energy_in_r2scan_ev": {"mean": 10.25, "standard_deviation": 0.92, "sites": 6}}], "film": {"cells": 6, "atoms_in_a_cell": {"Al": 30, "Mg": 15, "O": 60}, "atoms_of_all_its_cells_by_number_of_bonds_in_r2scan": {"Al": {"4": 115, "5": 57, "6": 8}, "Mg": {"4": 20, "5": 57, "6": 13}, "O": {"2": 4, "3": 202, "4": 148, "5": 6}}, "density_in_r2scan_rvv10_g_per_cm3": 3.08, "static_dielectric_constant_in_r2scan": 8.49, "electronic_dielectric_constant_in_r2scan": 2.8, "gap_in_hse06_ev": 5.17, "gap_in_r2scan_ev": 4.1, "cells_found_to_trap_one_hole_stably_with_nothing_added_in_hse06": "6 of 6", "level_of_that_hole_above_valence_edge_in_hse06_ev": {"mean": 0.69, "standard_deviation": 0.19, "sites": 6}, "cells_found_to_trap_one_electron_stably_with_nothing_added_in_hse06": "1 of 6"}, "run_times": ["a batch of r²SCAN relaxations in our DFT code, 226 runs (105 to 106 atoms): 10 to 765 s each on 16 vCPUs (AMD EPYC, Intel Xeon).", "a batch of r²SCAN single points in our DFT code, 6 runs (105 atoms): 8 to 11 s each on 16 vCPUs (AMD EPYC).", "a batch of HSE06 relaxations in our DFT code, 45 runs (2 to 106 atoms): 13 to 445 s each on 16 vCPUs (AMD EPYC, Intel Xeon).", "a batch of HSE06 single points in our DFT code, 12 runs (105 to 106 atoms): 19 to 3,108 s each on 16 vCPUs (AMD EPYC)."]}